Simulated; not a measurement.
{"series": "The Rh–Ti system: Hall coefficients", "what_changes": "the structure, and the share of Ti where the formulas differ", "about": "These values are gathered from the members' own records, and the series may have further members that aren't given here. A pair of members is compared in the methods that have both. The methods disagree on it if two put it in opposite orders, each by more than any stated margin, and it's otherwise too close to tell if one is within that margin. Signs are counted likewise. A percentage is null where the mean size is within the margin. Agreement between methods doesn't show that they're right.", "quantities": [{"quantity": "the mean weak-field Hall coefficient at 295 K, for equal mean free paths, in 1e-10 m³/C", "methods_and_checks": ["Plane-wave PAW DFT, on perfect crystals at zero pressure, some of which may really be disordered, or stable only at another pressure or temperature. The main method is r²SCAN. Every method takes the main one's 0 K lattice. The transport is semiclassical, and the scattering isn't calculated: all states are assumed to have equal paths. The mean is a third of the Hall tensor's trace, and is negative for electrons. Our Hall coefficients missed their lab check, which was fixed beforehand for equal paths. In 15 nonmagnetic compounds at room temperature, two of them silicides and none an aluminide, the main method's differed from the measured ones by a median 59%, with one sign wrong, and 5 of 14 elements' signs were wrong too. For equal times the compounds' differed by 57%, with no sign wrong. With the phonons' own scattering they differed by 39%, with no sign wrong, in the 14 that gave a value. Most of the measurements are of films or were read off figures, and three doubtful ones were left out. Other studies of three of our worst misses, which we looked for only afterwards, differ from those used by up to tenfold and lie nearer to ours, so these figures may overstate our errors up to twofold."], "members": [{"member": "TiRh3 (Pm-3m)", "r²SCAN": 1.38, "PBEsol": 1.25, "LAK": 1.37, "HSE06": 1.68, "r²SCAN with spin–orbit coupling": 1.4}, {"member": "Ti3Rh5 (Pbam)", "note": "In HSE06 the program warned of a possible lower state, with a gap or unpaired spins, though true metals can get that warning too. None was searched for.", "r²SCAN": 3.4, "PBEsol": 3.2, "LAK": 3.72, "HSE06": 4.66, "r²SCAN with spin–orbit coupling": 3.24}, {"member": "TiRh (Pm-3m)", "note": "In HSE06 the program warned of a possible lower state, with a gap or unpaired spins, though true metals can get that warning too. None was searched for. Its lattice has imaginary harmonic phonons at 295 K in r²SCAN, PBEsol and RPBE, of up to 12i meV. Whether the real crystal keeps this structure wasn't calculated. In r²SCAN, PBEsol and RPBE the program warned that its phonons hadn't converged with their meshes.", "r²SCAN": -0.996, "PBEsol": -1.05, "LAK": -0.916, "HSE06": -0.884, "r²SCAN with spin–orbit coupling": -0.921}, {"member": "Ti2Rh (I4/mmm)", "r²SCAN": 0.777, "PBEsol": 0.759, "LAK": 0.805, "HSE06": 0.766, "r²SCAN with spin–orbit coupling": 0.774}], "agreement": {"margin": 0.05, "all methods": {"on_each_member's_sign": {"agree": 4, "disagree": 0}, "on_each_pair's_order": {"agree": 6, "disagree": 0}}, "PBEsol against r²SCAN": {"on_each_member's_sign": {"agree": 4, "disagree": 0}, "on_each_pair's_order": {"agree": 6, "disagree": 0}, "mean_difference": -0.1, "mean_absolute_difference_as_percent_of_the_mean_size": 6.1, "mean_absolute_difference_in_changes_between_members_as_percent_of_their_mean_size": 4.5}, "LAK against r²SCAN": {"on_each_member's_sign": {"agree": 4, "disagree": 0}, "on_each_pair's_order": {"agree": 6, "disagree": 0}, "mean_difference": 0.105, "mean_absolute_difference_as_percent_of_the_mean_size": 6.7, "mean_absolute_difference_in_changes_between_members_as_percent_of_their_mean_size": 7.6}, "HSE06 against r²SCAN": {"on_each_member's_sign": {"agree": 4, "disagree": 0}, "on_each_pair's_order": {"agree": 6, "disagree": 0}, "mean_difference": 0.415, "mean_absolute_difference_as_percent_of_the_mean_size": 25.7, "mean_absolute_difference_in_changes_between_members_as_percent_of_their_mean_size": 29.0}, "r²SCAN with spin–orbit coupling against r²SCAN": {"on_each_member's_sign": {"agree": 4, "disagree": 0}, "on_each_pair's_order": {"agree": 6, "disagree": 0}, "mean_difference": -0.017, "mean_absolute_difference_as_percent_of_the_mean_size": 3.9, "mean_absolute_difference_in_changes_between_members_as_percent_of_their_mean_size": 5.3}}}, {"quantity": "the mean weak-field Hall coefficient at 295 K, for equal relaxation times, in 1e-10 m³/C", "methods_and_checks": ["Plane-wave PAW DFT, on perfect crystals at zero pressure, some of which may really be disordered, or stable only at another pressure or temperature. The main method is r²SCAN. Every method takes the main one's 0 K lattice. The transport is semiclassical, and the scattering isn't calculated: all states are assumed to have equal times. The mean is a third of the Hall tensor's trace, and is negative for electrons. Our Hall coefficients missed their lab check, which was fixed beforehand for equal paths. In 15 nonmagnetic compounds at room temperature, two of them silicides and none an aluminide, the main method's differed from the measured ones by a median 59%, with one sign wrong, and 5 of 14 elements' signs were wrong too. For equal times the compounds' differed by 57%, with no sign wrong. With the phonons' own scattering they differed by 39%, with no sign wrong, in the 14 that gave a value. Most of the measurements are of films or were read off figures, and three doubtful ones were left out. Other studies of three of our worst misses, which we looked for only afterwards, differ from those used by up to tenfold and lie nearer to ours, so these figures may overstate our errors up to twofold."], "members": [{"member": "TiRh3 (Pm-3m)", "r²SCAN": 2.04, "PBEsol": 2.0, "LAK": 2.06, "HSE06": 2.36, "r²SCAN with spin–orbit coupling": 2.07}, {"member": "Ti3Rh5 (Pbam)", "note": "In HSE06 the program warned of a possible lower state, with a gap or unpaired spins, though true metals can get that warning too. None was searched for.", "r²SCAN": 4.61, "PBEsol": 4.62, "LAK": 4.43, "HSE06": 4.5, "r²SCAN with spin–orbit coupling": 4.79}, {"member": "TiRh (Pm-3m)", "note": "In HSE06 the program warned of a possible lower state, with a gap or unpaired spins, though true metals can get that warning too. None was searched for. Its lattice has imaginary harmonic phonons at 295 K in r²SCAN, PBEsol and RPBE, of up to 12i meV. Whether the real crystal keeps this structure wasn't calculated. In r²SCAN, PBEsol and RPBE the program warned that its phonons hadn't converged with their meshes.", "r²SCAN": -0.736, "PBEsol": -0.875, "LAK": -0.521, "HSE06": -0.406, "r²SCAN with spin–orbit coupling": -0.669}, {"member": "Ti2Rh (I4/mmm)", "r²SCAN": 1.08, "PBEsol": 1.19, "LAK": 0.941, "HSE06": 1.03, "r²SCAN with spin–orbit coupling": 1.07}], "agreement": {"margin": 0.05, "all methods": {"on_each_member's_sign": {"agree": 4, "disagree": 0}, "on_each_pair's_order": {"agree": 6, "disagree": 0}}, "PBEsol against r²SCAN": {"on_each_member's_sign": {"agree": 4, "disagree": 0}, "on_each_pair's_order": {"agree": 6, "disagree": 0}, "mean_difference": -0.0148, "mean_absolute_difference_as_percent_of_the_mean_size": 3.5, "mean_absolute_difference_in_changes_between_members_as_percent_of_their_mean_size": 4.7}, "LAK against r²SCAN": {"on_each_member's_sign": {"agree": 4, "disagree": 0}, "on_each_pair's_order": {"agree": 6, "disagree": 0}, "mean_difference": -0.021, "mean_absolute_difference_as_percent_of_the_mean_size": 6.5, "mean_absolute_difference_in_changes_between_members_as_percent_of_their_mean_size": 7.9}, "HSE06 against r²SCAN": {"on_each_member's_sign": {"agree": 4, "disagree": 0}, "on_each_pair's_order": {"agree": 6, "disagree": 0}, "mean_difference": 0.122, "mean_absolute_difference_as_percent_of_the_mean_size": 9.6, "mean_absolute_difference_in_changes_between_members_as_percent_of_their_mean_size": 9.9}, "r²SCAN with spin–orbit coupling against r²SCAN": {"on_each_member's_sign": {"agree": 4, "disagree": 0}, "on_each_pair's_order": {"agree": 6, "disagree": 0}, "mean_difference": 0.0667, "mean_absolute_difference_as_percent_of_the_mean_size": 3.4, "mean_absolute_difference_in_changes_between_members_as_percent_of_their_mean_size": 3.6}}}, {"quantity": "the mean weak-field Hall coefficient at 295 K, for the phonons' own scattering, in 1e-10 m³/C", "methods_and_checks": ["Plane-wave PAW DFT, on perfect crystals at zero pressure, some of which may really be disordered, or stable only at another pressure or temperature. The main method is r²SCAN. The linearised Boltzmann equation was solved at 295 K, at each functional's own 0 K lattice and without spin–orbit coupling, with harmonic phonons and their couplings from density-functional perturbation theory. It leaves out thermal expansion, anharmonicity, defects and all other scattering. The mean is a third of the Hall tensor's trace, and is negative for electrons. Our Hall coefficients missed their lab check, which was fixed beforehand for equal paths. In 15 nonmagnetic compounds at room temperature, two of them silicides and none an aluminide, the main method's differed from the measured ones by a median 59%, with one sign wrong, and 5 of 14 elements' signs were wrong too. For equal times the compounds' differed by 57%, with no sign wrong. With the phonons' own scattering they differed by 39%, with no sign wrong, in the 14 that gave a value. Most of the measurements are of films or were read off figures, and three doubtful ones were left out. Other studies of three of our worst misses, which we looked for only afterwards, differ from those used by up to tenfold and lie nearer to ours, so these figures may overstate our errors up to twofold."], "members": [{"member": "TiRh3 (Pm-3m)", "r²SCAN": 2.57, "PBEsol": 2.53, "RPBE": 2.65}, {"member": "TiRh (Pm-3m)", "note": "In HSE06 the program warned of a possible lower state, with a gap or unpaired spins, though true metals can get that warning too. None was searched for. Its lattice has imaginary harmonic phonons at 295 K in r²SCAN, PBEsol and RPBE, of up to 12i meV. Whether the real crystal keeps this structure wasn't calculated. In r²SCAN, PBEsol and RPBE the program warned that its phonons hadn't converged with their meshes. There's no value in r²SCAN, PBEsol and RPBE."}, {"member": "Ti2Rh (I4/mmm)", "r²SCAN": 1.12, "PBEsol": 1.46, "RPBE": 1.53}], "agreement": {"margin": 0.05, "all methods": {"on_each_member's_sign": {"agree": 2, "disagree": 0}, "on_each_pair's_order": {"agree": 1, "disagree": 0}}, "PBEsol against r²SCAN": {"on_each_member's_sign": {"agree": 2, "disagree": 0}, "on_each_pair's_order": {"agree": 1, "disagree": 0}, "mean_difference": 0.15, "mean_absolute_difference_as_percent_of_the_mean_size": 10.3, "mean_absolute_difference_in_changes_between_members_as_percent_of_their_mean_size": 26.2}, "RPBE against r²SCAN": {"on_each_member's_sign": {"agree": 2, "disagree": 0}, "on_each_pair's_order": {"agree": 1, "disagree": 0}, "mean_difference": 0.245, "mean_absolute_difference_as_percent_of_the_mean_size": 13.3, "mean_absolute_difference_in_changes_between_members_as_percent_of_their_mean_size": 22.8}}}, {"quantity": "the transverse magnetoresistance at 295 K, in 10 T and for a path of 10 nm, in %", "methods_and_checks": ["Plane-wave PAW DFT, on perfect crystals at zero pressure, some of which may really be disordered, or stable only at another pressure or temperature. The main method is r²SCAN. Every method takes the main one's 0 K lattice. The transport is semiclassical, and the scattering isn't calculated: all states are assumed to have equal paths. It's a mean over three axes at right angles, and has no lab check."], "members": [{"member": "TiRh3 (Pm-3m)", "r²SCAN": 0.41, "PBEsol": 0.53, "LAK": 0.31, "HSE06": 0.28, "r²SCAN with spin–orbit coupling": 0.37}, {"member": "Ti3Rh5 (Pbam)", "note": "In HSE06 the program warned of a possible lower state, with a gap or unpaired spins, though true metals can get that warning too. None was searched for.", "r²SCAN": 2.1, "PBEsol": 2.2, "LAK": 2.1, "HSE06": 2.1, "r²SCAN with spin–orbit coupling": 2.4}, {"member": "TiRh (Pm-3m)", "note": "In HSE06 the program warned of a possible lower state, with a gap or unpaired spins, though true metals can get that warning too. None was searched for. Its lattice has imaginary harmonic phonons at 295 K in r²SCAN, PBEsol and RPBE, of up to 12i meV. Whether the real crystal keeps this structure wasn't calculated. In r²SCAN, PBEsol and RPBE the program warned that its phonons hadn't converged with their meshes.", "r²SCAN": 0.85, "PBEsol": 0.84, "LAK": 0.89, "HSE06": 0.93, "r²SCAN with spin–orbit coupling": 0.68}, {"member": "Ti2Rh (I4/mmm)", "r²SCAN": 0.44, "PBEsol": 0.45, "LAK": 0.43, "HSE06": 0.42, "r²SCAN with spin–orbit coupling": 0.44}], "agreement": {"margin": 0.01, "all methods": {"on_each_member's_sign": {"agree": 4, "disagree": 0}, "on_each_pair's_order": {"agree": 5, "disagree": 1}}, "PBEsol against r²SCAN": {"on_each_member's_sign": {"agree": 4, "disagree": 0}, "on_each_pair's_order": {"agree": 5, "disagree": 1}, "mean_difference": 0.055, "mean_absolute_difference_as_percent_of_the_mean_size": 6.3, "mean_absolute_difference_in_changes_between_members_as_percent_of_their_mean_size": 8.8}, "LAK against r²SCAN": {"on_each_member's_sign": {"agree": 4, "disagree": 0}, "on_each_pair's_order": {"agree": 6, "disagree": 0}, "mean_difference": -0.0175, "mean_absolute_difference_as_percent_of_the_mean_size": 3.9, "mean_absolute_difference_in_changes_between_members_as_percent_of_their_mean_size": 7.8}, "HSE06 against r²SCAN": {"on_each_member's_sign": {"agree": 4, "disagree": 0}, "on_each_pair's_order": {"agree": 6, "disagree": 0}, "mean_difference": -0.0175, "mean_absolute_difference_as_percent_of_the_mean_size": 6.1, "mean_absolute_difference_in_changes_between_members_as_percent_of_their_mean_size": 11.9}, "r²SCAN with spin–orbit coupling against r²SCAN": {"on_each_member's_sign": {"agree": 4, "disagree": 0}, "on_each_pair's_order": {"agree": 6, "disagree": 0}, "mean_difference": 0.0225, "mean_absolute_difference_as_percent_of_the_mean_size": 13.4, "mean_absolute_difference_in_changes_between_members_as_percent_of_their_mean_size": 26.5}}}]}